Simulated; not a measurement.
{"formula": "Nb2C", "space_group": "P-31m", "property": "surface energy and work function", "of": {"face": "(0 0 0 1)", "termination": "half a plane of C, with 3 Nb at 1.23 Å beneath it as cut"}, "method": {"name": "r²SCAN on a slab", "program": "dft", "known_error": "In our r²SCAN tests, work functions were 0.2 eV too low on average and up to 0.7 (37 faces of 16 crystals), and five elements' mean surface energies within 21% of measurement; compounds' are untested."}, "notes": ["The surface stress is rough: in our test on one face of a metal, it went from 0.8 to 1.9 N/m with the mesh and the thickness.", "The cut leaves half of one plane on each side, and a face that ends in a whole plane can have very different values.", "The cut breaks 35.2 Nb–Nb (3.03 to 3.07 Å) and 11.7 Nb–C (2.21 Å) bonds per nm², for the two new faces together.", "The slab is bare and stoichiometric. A learned potential (PET-OMat) chose its cut and starting positions, from which r²SCAN relaxed it. A reconstruction may have been missed, and no other thickness was tried."], "caution": "The crystal's structure or ground state is in some doubt; see the notes after the results.", "values": {"surface_energy_J_per_m2": 3.24, "work_function_eV": 4.74, "tensile_surface_stress_averaged_over_directions_N_per_m": 1.7, "outer_atoms_move_out_from_slab_middle_A": {"C": -0.32}}, "structure": {"cell": {"a": 5.431, "c": 4.949}, "sites": [["Nb", "6k", 0.3376, 0, 0.2491], ["C", "1a", 0, 0, 0], ["C", "2d", "1/3", "2/3", 0.5]], "relaxed_in": "r²SCAN", "starting_structure": "a calculated one from the Materials Cloud three-dimensional crystals database, as copied in the data set Massive Atomic Diversity", "slab": {"atoms": 54, "thickness_A": 14.8, "surface_cell": {"a": 5.43, "b": 9.41, "gamma": 90.0}}}, "ground_state": {"method": "r²SCAN", "program": "dft", "energy_above_hull_meV_per_atom": 21, "magnetic_order": "none"}, "notes_on_the_results": {"notes": ["Another cut of this face gives 3.28 J/m², as the mean of its two sides.", "The remaining notes are on the crystal's structure and ground state.", "The crystal lies 21 meV per atom above another structure of this formula, one from the Materials Project in space group Pnma."]}, "run_times": {"this_property": ["The learned potential PET-OMat, first guess at the structure, which DFT may not use (9 atoms): 12 s on 4 vCPUs (AMD EPYC).", "The learned potential PET-OMat, screening and relaxations of candidate slabs, 3 runs (at most 112 atoms): from 39 s (1 face) to 5.3 min (12 faces) on 16 vCPUs, summing to 7.3 min.", "r²SCAN relaxation in a fixed cell, 5 runs (cell with vacuum): from 22 s (27 atoms, 49 k-points, 5 steps) to 95 s (54 atoms, 28 k-points, 6 steps) on 16 vCPUs (AMD EPYC), summing to 4.8 min.", "r²SCAN single point, 9 runs: from 20 s (27 atoms, 100 k-points, cell with vacuum) to 91 s (54 atoms, 60 k-points, cell with vacuum) on 16 vCPUs, summing to 6.9 min.", "r²SCAN single point (9 atoms, 1,400 k-points): 22 s on 4 vCPUs (AMD EPYC).", "Together these used 5.1 vCPU-hours.", "These runs were for 5 cuts of its faces together."]}}